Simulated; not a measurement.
{"formula": "Sr2YPuO6", "space_group": "P2_1/c", "property": "magnetic ground state among collinear orders", "method": {"name": "r²SCAN", "program": "dft", "known_error": "On compounds of Ce, Yb and the actinides in our tests, it told rightly whether a magnet has a net moment or is an antiferromagnet in 29 of 41, and gave moments to 30 of 43 that have no magnetic order."}, "notes": ["The moments are spins alone, and a site's is that within a sphere whose radius is about 0.4 of its atom's shortest bond.", "The values with spin–orbit coupling rest on a further run, with no atom moved and the spins started along c. All the others leave it out. A small change in an actinide's spin doesn't show that the coupling matters little.", "A partly filled 5f shell has several states in r²SCAN, and a calculation can end in one that is up to 0.1 eV per atom above the lowest, with another gap and another ranking of the magnetic orders.", "The moments on plutonium are the spins alone, without the orbital moment, which opposes the spin and is usually as large or larger. The real moments on plutonium, and their order, may be quite different, or they may vanish.", "r²SCAN puts the filled 5f levels of plutonium too high and the empty ones too low, so the real gap may be much wider than r²SCAN's, as it was by 1.5 to 2 eV in our tests of three dioxides."], "caution": "Some of these results are doubtful; see the notes after them.", "structure": {"cell": {"a": 5.933, "b": 6.057, "c": 10.323, "beta": 125.1}, "sites": [["Sr", "4e", 0.2608, 0.0438, 0.7491], ["Y", "2a", 0, 0, 0], ["Pu", "2d", 0.5, 0, 0.5], ["O", "4e", 0.1591, 0.0363, 0.2572], ["O", "4e", 0.262, 0.699, 0.0504], ["O", "4e", 0.357, 0.2129, 0.0546]], "relaxed_in": "r²SCAN", "starting_structure": "a calculated one from the Alexandria database"}, "values": {"magnetic_order": "antiferromagnetic", "kind_of_order_is_decided_in_this_method": true, "net_moment_μB_per_formula_unit": 0.0, "site_moments_μB": {"Pu": [2.74, -2.74]}, "with_spin_orbit": {"sizes_of_spin_moments_μB": {"Pu": 2.55}}, "without_it_on_the_same_k_points": {"sizes_of_spin_moments_μB": {"Pu": 2.74}}, "list_of_orders": [{"order": "the ground state's order (spins opposed in all of the Pu–Pu pairs at 5.93 Å, half at 5.98 Å and none at 6.06 Å)", "energy_meV_per_magnetic_atom": -0.9}, {"order": "spins opposed in none of the Pu–Pu pairs at 5.93 Å, half at 5.98 Å and all at 6.06 Å", "energy_meV_per_magnetic_atom": -0.2}, {"order": "spins opposed in none of the Pu–Pu pairs at 5.93 Å, half at 5.98 Å and none at 6.06 Å", "energy_meV_per_magnetic_atom": -0.1}, {"order": "parallel spins", "energy_meV_per_magnetic_atom": 0}]}, "ground_state": {"method": "r²SCAN", "program": "dft", "energy_above_hull_meV_per_atom": 0}, "notes_on_the_results": {"notes": ["By their coarse meshes of k-points, the list's energies can be several meV off.", "Spins are opposed in all of the Pu–Pu pairs at 5.93 Å and in half at 5.98 Å. The spins form alternating (100) layers, 4.9 Å apart.", "This is the lowest state found from nine collinear starts. The list's distances and energies, per Pu, are from rougher runs with fewer k-points, on the structure relaxed from parallel spins. With the full k-points, and relaxed only where that promised a gain, this state lies 0.9 meV per Pu below parallel spins. Relaxing this order promised next to no gain, so its structure is the one to which the parallel start relaxed. The list leaves out further states, from +0.4 up."]}}